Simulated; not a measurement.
{"formula": "Sm2B4O9", "space_group": "P-1", "property": "relaxed structure and formation energy", "method": {"name": "r²SCAN", "program": "our DFT code", "known_error": "On compounds of trivalent lanthanides with 4f in the core in our tests, it missed measured volumes by 1.5% and five formation enthalpies by 0.1 eV per atom on average. Its competing phases and elements may have used any of our builds. Put on one zero, their energies agreed within 0.13 meV per atom in nine of ten, but about one magnetic run in fifty ended in another state."}, "notes": ["A learned potential took the relaxation's first steps, and DFT finished it. No distortion of lower symmetry was looked for, except any that an order of spins or orbitals brings, so the crystal may be unstable against one.", "The hull is built from a list of measured and predicted phases of these elements, in the same method. Most of those were relaxed by a learned potential and then loosely by DFT, which in a few left the potential's cell as it was.", "A label such as Sm1 counts that element's sites, in the structure's order.", "The formation energy is relative to rhombohedral Sm, α-rhombohedral B and O₂ molecules.", "Our list of phases has no other structure of this formula, so none was compared.", "The relaxed crystal is itself among the listed phases, one from the Materials Project.", "Sm is calculated as trivalent, with its 4f electrons held in the core, so their moment and levels are left out. Its PAW file is pslibrary's, regenerated with an added f projector that was set by agreement with VASP.", "Holding 4f in the core leaves false steps in formation energy from one lanthanide to the next. In our tests against measurement, and relative to La₂O₃, the sesquioxides in plain r²SCAN are bound too weakly by 0.4 eV for each Pr, 0.25 for Nd and 0.1 for Sm, and too strongly by up to 0.1 for Tb to Er and 0.2 for Tm. Gd's and Lu's, with 4f in the valence, are 0.15 and 0.2 too weak on that scale. The steps are smaller in alloys. The energy above the hull mostly cancels these steps. A frozen 4f shell overstates the lanthanides' contraction. In our r²SCAN tests against measured cells, insulators' volumes were typically 2% too large with Pr or Nd and 1 to 2% too small with Dy to Tm, against 0.5% too large with Y, La or Lu. Sm's empty 4f level may really lie below the conduction band, and narrow the gap.", "The gap in r²SCAN is usually too narrow, unless a real 4f level lies inside it."], "structure": {"cell": {"a": 6.222, "b": 6.517, "c": 7.56, "alpha": 102.19, "beta": 96.97, "gamma": 102.61}, "sites": [["Sm", "2i", 0.0464, 0.0926, 0.2836], ["Sm", "2i", 0.3869, 0.6772, 0.3572], ["B", "2i", 0.1255, 0.3564, 0.6529], ["B", "2i", 0.1618, 0.6768, 0.925], ["B", "2i", 0.2282, 0.3343, 0.9804], ["B", "2i", 0.4948, 0.1507, 0.188], ["O", "2i", 0.0059, 0.7838, 0.0169], ["O", "2i", 0.0412, 0.5352, 0.7489], ["O", "2i", 0.0762, 0.8151, 0.4409], ["O", "2i", 0.2603, 0.2639, 0.7914], ["O", "2i", 0.2724, 0.5675, 0.037], ["O", "2i", 0.2774, 0.4066, 0.5267], ["O", "2i", 0.3142, 0.8614, 0.8805], ["O", "2i", 0.359, 0.2813, 0.1391], ["O", "2i", 0.4347, 0.0506, 0.3223]], "relaxed_in": "r²SCAN", "before_relaxation": {"source": "a calculated one from the Materials Project", "space_group": "P-1", "cell": {"a": 6.225, "b": 6.515, "c": 7.566, "alpha": 102.22, "beta": 96.98, "gamma": 102.57}, "sites": [["Sm", "2i", 0.0463, 0.0923, 0.2837], ["Sm", "2i", 0.387, 0.6771, 0.3574], ["B", "2i", 0.126, 0.3571, 0.6529], ["B", "2i", 0.1619, 0.6778, 0.9257], ["B", "2i", 0.2294, 0.3346, 0.9807], ["B", "2i", 0.4949, 0.1496, 0.1872], ["O", "2i", 0.0051, 0.7841, 0.0171], ["O", "2i", 0.0419, 0.5363, 0.749], ["O", "2i", 0.0762, 0.8149, 0.4409], ["O", "2i", 0.261, 0.2646, 0.7913], ["O", "2i", 0.2724, 0.5681, 0.0375], ["O", "2i", 0.2776, 0.4066, 0.5262], ["O", "2i", 0.3142, 0.863, 0.8816], ["O", "2i", 0.36, 0.2815, 0.1389], ["O", "2i", 0.4347, 0.0498, 0.3217]]}}, "values": {"formation_energy_eV_per_atom": -3.099, "energy_above_hull_meV_per_atom": 4, "band_gap_eV": 6.06, "gap_is_direct": false, "least_direct_gap_eV": 6.09, "density_g_per_cm3": 5.63, "volume_Å3_per_atom": 9.6, "magnetic_order_without_4f_moments": "none", "dimensions_of_bonding": 3, "is_polar": false, "nearest_neighbours_Å": {"B–O": 1.36, "Sm–O": 2.31}, "neighbours": {"Sm1": "10 O at 2.31 to 2.65 Å", "Sm2": "9 O at 2.35 to 2.71 Å", "B1 and B3": "4 O at 1.44 to 1.56 Å", "B2": "4 O at 1.42 to 1.49 Å", "B4": "3 O (2 at 1.36 and 1 at 1.39 Å)", "O1, O2 and O4": "2 B at 1.46 to 1.56 Å (113 to 123° apart) and 2 Sm at 2.47 to 2.66 Å", "O3, O6 and O9": "1 B at 1.36 to 1.47 Å and 3 Sm at 2.31 to 2.63 Å", "O5 and O7": "2 B at 1.36 to 1.49 Å (119 to 124° apart) and 1 Sm at 2.35 to 2.54 Å", "O8": "2 B at 1.39 and 1.51 Å (145° apart) and 2 Sm at 2.55 and 2.71 Å"}, "shortest_distances_of_other_pairs_Å": {"Sm–B": 2.79, "Sm–Sm": 3.78}, "lowest_mixture_of_other_formulas": [{"formula": "SmB3O6", "space_group": "Pnma", "share_of_atoms": 0.667, "formation_energy_eV_per_atom": -2.986, "structure_is_from": "the Materials Project"}, {"formula": "SmBO3", "space_group": "C2/c", "share_of_atoms": 0.333, "formation_energy_eV_per_atom": -3.336, "structure_is_by_analogy": true}], "energy_above_that_mixture_meV_per_atom": 4}, "notes_on_the_results": {"notes": ["Through its 10 O, Sm1 shares faces with 1 Sm and 1 B, edges with 4 Sm and 5 B, and corners with 2 Sm and 3 B. Through its 9 O, Sm2 shares a face with 1 Sm, edges with 4 Sm and 3 B, and corners with 2 Sm and 7 B. Through its 3 to 4 O, each B shares a face with 0 to 1 Sm, edges with 0 to 4 Sm, and corners with 1 to 4 Sm and 2 to 4 B (B–O–B 113 to 145°).", "The SmB₃O₆ in the mixture lies 16 meV per atom below a measured form, which is in space group C2/c (COD 1510947).", "No moments survive from a start with parallel spins.", "The band gap is indirect, from the zone-boundary point k = (0, 0.5, −0.5) to the zone-boundary point k = (0.5, −0.5, 0). The least direct gap lies at the zone-boundary point k = (0.5, −0.5, 0). Here k is in the reciprocal axes of the conventional cell."]}, "run_times": {"relaxation_and_ground_state": ["The learned potential PET-OMat, first guess at the structure, which DFT may not use (30 atoms): 12 s on 4 vCPUs (Intel Xeon).", "Our DFT code, r²SCAN single point (30 atoms, 36 k-points, spin-polarised): 3 s on one H100 GPU.", "Our DFT code, r²SCAN single point (30 atoms, 144 k-points): 49 s on 4 vCPUs (Intel Xeon).", "Our DFT code, r²SCAN relaxation (30 atoms, 36 k-points, 7 steps): 24 s on 16 vCPUs (Intel Xeon).", "Our DFT code, r²SCAN single point with band energies, 2 runs (30 atoms, 36 k-points): 27 s (bands at 45 k-points) and 40 s (bands at 156 k-points) on 4 vCPUs.", "Together these used 15 vCPU-minutes and 3 s of an H100."]}}